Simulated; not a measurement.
{"formula": "InGa2Sb3", "space_group": "Cc", "property": "Pockels effect", "method": {"name": "r²SCAN perturbation theory for χ⁽²⁾, the Raman tensors and the Born charges, and r²SCAN+rVV10 finite displacements for the vibrations at Γ, in a clamped cell at 0 K and at low optical frequency", "program": "The DFT code, with our own scripts for combining those by Veithen, Gonze and Ghosez's formula", "known_error": "The error of these figures isn't known, since our tests against measurement counted no such run."}, "notes": ["If spin–orbit coupling, which this response leaves out, makes the real gap narrower than r²SCAN's is without it, the electrons' response is probably larger, and if it closes or inverts the gap these values don't hold.", "The remaining notes are on the crystal's structure and ground state.", "The ground state's two gaps alone don't show whether spin–orbit coupling has inverted the bands.", "With spin–orbit coupling a gap in r²SCAN+rVV10 is usually too narrow, unless the bands are inverted, so it needn't be nearer the real one than the gap without."], "caution": "Some of these results are doubtful; see the notes after them.", "values": {"largest_r_pm_per_V": null, "largest_n3r_pm_per_V": null, "largest_n3r_over_the_permittivity_along_the_field_pm_per_V": null}, "structure": {"cell": {"a": 7.64, "b": 13.249, "c": 7.629, "beta": 109.3}, "sites": [["In", "4a", 0, 0.0855, 0], ["Ga", "4a", 0.0002, 0.4168, -0.0002], ["Ga", "4a", 0.4995, 0.246, 0.9993], ["Sb", "4a", 0.3652, 0.4079, 0.1119], ["Sb", "4a", 0.3684, 0.2412, 0.6294], ["Sb", "4a", 0.3898, 0.0817, 0.1312]], "relaxed_in": "r²SCAN+rVV10", "starting_structure": "a calculated one from the Alexandria database"}, "ground_state": {"method": "r²SCAN+rVV10", "program": "dft", "energy_above_hull_meV_per_atom": 7, "magnetic_order": "none"}, "notes_on_the_results": {"notes": ["This run failed a check, so its figures are only in these notes, as calculated, and aren't given as values. In r²SCAN+rVV10 the least direct gap is only 0.32 eV, under our limit of 0.7 eV, below which a response of third order depends strongly on the gap, and may not be converged.", "The electrons' response keeps r²SCAN's own gap, which is about 0.3 eV on its k-mesh, though a mesh can miss the band edges. The cell is clamped, as above its acoustic resonances, so the part that a piezoelectric strain adds is left out.", "r in pm/V, with its electrons' and its ions' parts in brackets, and x along a, y along b and z normal to both: r₃₃ = +7.07 (+9.17, −2.10), r₂₁ = +5.16 (+6.56, −1.40), r₆₂ = +5.14 (+6.57, −1.43), r₁₁ = −5.03 (−6.47, +1.45), r₂₃ = −3.57 (−4.52, +0.95), r₄₂ = −3.47 (−4.52, +1.05), and the other independent entries are smaller.", "The largest coefficient for any polarisation of the light and direction of the field is 7.13 pm/V, for light polarised at θ = 71° from z and φ = 120° from x, and a field at θ = 70° from z and φ = 120° from x. The clamped permittivity along that field is 17.1.", "Of that coefficient, taken as positive, the electrons give +9.15 pm/V and the ions −2.02. The ions' largest parts come from the vibrations at 220 cm⁻¹ (−0.60 pm/V, with its kinetic energy 60% on Ga and 39% on Sb), 220 cm⁻¹ (−0.43 pm/V, with 60% on Ga and 40% on Sb) and 215 cm⁻¹ (−0.34 pm/V, with 62% on Ga and 37% on Sb).", "The electrons' refractive index n at low frequency is 3.956 for light polarised at θ = 66° from z and φ = 180° from x; 3.958 along b; 3.962 at θ = 24° from z and φ = 0° from x (x lies along a, and z is normal to a and b). A field E changes the refractive index n by −n³rE/2.", "The product n³r reaches 442 pm/V, for about the same light and field as r.", "The ratio of n³r to the clamped permittivity along the field reaches 25.8 pm/V, for about the same light and field as r.", "The remaining notes are on the crystal's structure and ground state.", "In r²SCAN+rVV10, a gap as narrow as this crystal's is often half the real one, or less."]}, "run_times": {"this_property": ["r²SCAN DFPT Raman tensors and χ⁽²⁾ with their ground state (12 atoms, 3×3×3 k-mesh, 8×8×8 k-mesh for the density and further k-points of its own for the field's response): 2.2 h on 16 vCPUs (AMD EPYC).", "r²SCAN+rVV10 finite-difference Γ-point phonons with their ground state (12 atoms, 5×5×5 k-mesh): 7.5 min on 16 vCPUs (AMD EPYC).", "r²SCAN DFPT permittivity and Born charges with their ground state (12 atoms, 5×5×5 k-mesh, further k-points of its own for the field's response): 4.3 min on 16 vCPUs (AMD EPYC).", "Together these used 38 vCPU-hours."]}}